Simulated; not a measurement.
{"formula": "Na4HgBi2", "space_group": "R-3m", "property": "relaxed structure and formation energy", "method": {"name": "r²SCAN+rVV10", "program": "dft"}, "notes": ["A learned potential took the relaxation's first steps, and DFT finished it. No distortion of lower symmetry was looked for, except any that an order of spins or orbitals brings, so the crystal may be unstable against one.", "The hull is built from a list of measured and predicted phases of these elements, in the same method. Most of those were relaxed by a learned potential and then loosely by DFT, which in a few left the potential's cell as it was.", "Without spin–orbit coupling, which lowers free atoms of Tl, Pb, Bi and Po, the cohesive energy is too high.", "A label such as Na1 counts that element's sites, in the structure's order.", "The formation energy is relative to bcc Na, solid Hg and rhombohedral Bi.", "Our list of phases has no other structure of this formula, so none was compared.", "Without spin–orbit coupling, the gap in r²SCAN+rVV10 of a compound of Pb, Bi or Po can be far wider than the real one, as it is in PbTe and Bi₂Te₃.", "With spin–orbit coupling a gap in r²SCAN+rVV10 is usually too narrow, so it needn't be nearer the real one than the gap without."], "caution": "Some of these results are doubtful; see the notes after them.", "structure": {"cell": {"a": 5.45, "c": 28.389}, "sites": [["Na", "6c", 0, 0, 0.2105], ["Na", "6c", 0, 0, 0.3987], ["Hg", "3a", 0, 0, 0], ["Bi", "6c", 0, 0, 0.0965]], "relaxed_in": "r²SCAN+rVV10", "before_relaxation": {"source": "a calculated one from the Alexandria database", "space_group": "R-3m", "cell": {"a": 5.554, "c": 28.934}, "sites": [["Na", "6c", 0, 0, 0.2113], ["Na", "6c", 0, 0, 0.4025], ["Hg", "3a", 0, 0, 0], ["Bi", "6c", 0, 0, 0.0968]]}}, "values": {"formation_energy_eV_per_atom": -0.357, "energy_above_hull_meV_per_atom": 51, "cohesive_energy_eV_per_atom": 1.84, "band_gap_eV": 0.38, "gap_is_direct": false, "least_direct_gap_eV": 0.6, "density_g_per_cm3": 4.85, "volume_Å3_per_atom": 34.78, "magnetic_order": "none", "formation_energy_with_spin_orbit_eV_per_atom": -0.364, "band_gap_with_spin_orbit_eV": 0.0, "states_at_fermi_level_with_spin_orbit_per_eV_per_atom": null, "dimensions_of_bonding": 3, "is_polar": false, "nearest_neighbours_Å": {"Hg–Bi": 2.74, "Na–Bi": 3.23}, "neighbours": {"Na1": "4 Bi (3 at 3.23 and 1 at 3.24 Å) and 6 Na (3 at 3.54 and 3 at 4.01 Å)", "Na2": "3 Bi at 3.27 Å, 3 Na at 3.54 Å and 3 Hg at 3.65 Å", "Hg": "2 Bi at 2.74 Å (180° apart) and 6 Na at 3.65 Å", "Bi": "1 Hg at 2.74 Å and 7 Na (3 at 3.23, 1 at 3.24 and 3 at 3.27 Å)"}, "lowest_mixture_of_other_formulas": [{"formula": "Na3Hg2Bi2", "space_group": "Cmmm", "share_of_atoms": 0.5, "formation_energy_eV_per_atom": -0.336, "structure_is_from": "Alexandria"}, {"formula": "Na3Bi", "space_group": "P6_3/mmc", "share_of_atoms": 0.429, "formation_energy_eV_per_atom": -0.495, "structure_is_from": "the Materials Project"}, {"formula": "NaBi", "space_group": "P4/mmm", "share_of_atoms": 0.071, "formation_energy_eV_per_atom": -0.387, "structure_is_from": "the Materials Project"}], "energy_above_that_mixture_meV_per_atom": 51}, "notes_on_the_results": {"notes": ["The values with spin–orbit coupling rest on a further run, with no atom moved. All the others leave it out. Its states at the Fermi level have no value with spin–orbit coupling, since the mesh of k-points doesn't resolve so few.", "With a gap as narrow as this crystal's, r²SCAN+rVV10 can put the wrong valley lowest, as it does in Ge.", "The relaxed crystal is itself among the listed phases, one built by analogy with a form of Na₄HgP₂.", "No moments survive from a start with parallel spins.", "The band gap is indirect, from the zone-boundary point k = (0, 0, 1.5) to Γ. The least direct gap lies at Γ. Here k is in the reciprocal axes of the conventional cell.", "With spin–orbit coupling it has no gap, as the valence and conduction bands overlap by at least 0.07 eV."], "on_the_method": {"known_error": "On compounds with a large volume per atom in our tests, it missed measured formation enthalpies by 0.06 eV per atom and volumes by 1.7% on average. Its competing phases and elements may have used any of our builds. Put on one zero, their energies agreed within 0.13 meV per atom in nine of ten, but about one magnetic run in fifty ended in another state."}}, "run_times": {"relaxation_and_ground_state": ["The learned potential PET-MAD, first guess at the structure, which DFT may not use (7 atoms): 13 s on 4 vCPUs (AMD EPYC).", "r²SCAN+rVV10 single point, 4 runs (7 atoms): from 11 s (50 k-points) to 18 s (200 k-points) on 4 vCPUs (Intel Xeon), summing to 58 s.", "r²SCAN+rVV10 relaxation (7 atoms, 81 k-points, 6 steps): 22 s on 4 vCPUs (Intel Xeon).", "r²SCAN+rVV10 single point with band energies, 2 runs (7 atoms, 108 k-points): 12 s (bands at 13 k-points) and 21 s (bands at 68 k-points) on 4 vCPUs (Intel Xeon).", "r²SCAN+rVV10+SOC single point with band energies (7 atoms, 50 k-points, bands at 9 k-points): 7 s on 16 vCPUs (Intel Xeon).", "r²SCAN+rVV10+SOC single point with density of states (7 atoms, 81 k-points, 648-point k-mesh for the density of states): 19 s on 16 vCPUs (Intel Xeon).", "Together these used 15 vCPU-minutes."]}}